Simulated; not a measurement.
{"material": "amorphous SiO₂/largely crystalline HfO₂ with an oxide layer of 75% Na and 25% Ga", "family": "dipole layers between amorphous silica and largely crystalline hafnia", "design": {"dopant": "Ga", "codopant": "Na", "share": 75}, "added_cations_1e14_per_cm2": {"Ga": 1.81, "Na": 5.44}, "method": "Learned potentials made this structure. NEP89 quenched the two films, and PET-MAD relaxed them, and then, with every mass set to 25 u, melted the middle of the stack at 5000 K, held it at 3200 K for 4.5 ps, cooled it to 1400 K in 9 ps and then to 100 K, and relaxed it. r²SCAN at 500 eV (PAW, Γ point, dipole correction) then relaxed it for up to 12 steps, towards 0.12 eV/Å. Atoms tagged 0 stayed where the potentials put them, and those tagged 2 moved as one body. The undoped stacks' and crystalline oxides' values were calculated beforehand in the DFT code, with the same PAW files. A threshold shift is the vacuum step of a blank, which is the same stack with a layer of HfO₂, less this stack's.", "check_against_measurements": "This method missed its check: for six elements, differences between mean shifts were 0.32 V off, where 0.25 was allowed and predicting no change gives 0.44. That supports a large change's direction, and not its size. The other quantities are unchecked. No measured shift was compared for Ga. No measured shift was compared for Na.", "limits": "There is no silicon channel, gate metal or fixed charge, and the layer was put at the interface by hand. The potentials have no explicit long-range electrostatics. PET-MAD's energies favour large dipoles more than r²SCAN's do, so it probably exaggerates differences between layers. The slab's free faces can set its gap. The melt's height is fixed by an assumed volume for each oxide, which the added thickness mostly repeats.", "note": "This is one small glass. Its step scatters from glass to glass by 0.6 to 1.2 V, depending on the layer, so only the mean of many is a prediction. A state's shares are as the DFT code divides it among the atoms, and another division would give other shares.", "zero_of_the_shifts": "The blank only adds HfO₂ to HfO₂, which should shift nothing, yet its vacuum step lies 0.26 ± 0.05 V from that of the stack with no layer, for an unknown cause. So the zero of these shifts is unsure by about that much, and those from the blank were mostly more negative than the measured ones.", "threshold_shift_of_all_cells_V": {"mean": -1.174, "standard_error": 0.081, "cells": 125, "mean_from_the_stack_with_no_layer": -0.91}, "r2SCAN": {"vacuum_step_hafnia_less_silica_eV": -0.181, "slab_gap_eV": 4.184, "highest_filled_state_shares": {"Si": 0.0, "O": 0.95, "Hf": 0.05, "Na": 0.0, "Ga": 0.0}, "lowest_empty_state_shares": {"Si": 0.17, "O": 0.62, "Hf": 0.06, "Na": 0.11, "Ga": 0.04}, "threshold_shift_V": -0.671, "largest_force_left_eV_per_angstrom": 0.356, "dopants": {"Ga": {"effective_coordination_number": 3.96, "oxygen_bond_angstrom": 1.866, "share_of_its_oxygens_on_Si": 0.25, "share_of_its_oxygens_on_Hf": 0.75}, "Na": {"effective_coordination_number": 4.53, "oxygen_bond_angstrom": 2.433, "share_of_its_oxygens_on_Si": 0.44, "share_of_its_oxygens_on_Hf": 0.63}}, "Si_O_Si_bridges": 44, "oxygens_on_one_Si": 8, "O_O_bonds": 0}, "structure_from_the_learned_potentials": {"cell_angstrom": [10.5, 10.5, 28.0], "elements": "Si O Si O O O O O O Si O O O O Si Si O Si O Si O O O O Si O Si Si O O Si O O Si Si Si O O O Si O Si O O O Si Si Si Si O O O O O O O O O O O Si Si O O Si O O Si O O O O O O O Hf Hf O O Hf O O O Hf O O Hf O Hf O O Hf O Hf O O Hf Hf O O Hf O O Hf O O O O Hf Hf Hf O O O O O Hf O Hf O O O O O O O O Hf Hf O O O Hf Hf Hf O O O O O O Hf Hf O O O Na Na Na O O Ga O O Ga Na Na Na", "tags": "00010100001101010001111001111001111101100101001000011001000111011110001111212111112121212121211111221211212122221112212222211211122122121222122211111111111111", "positions_angstrom": [[9.522, 5.212, 6.531], [1.116, 10.161, 7.742], [8.882, 2.516, 6.524], [1.508, 9.89, 11.91], [2.77, 6.05, 5.699], [8.325, 2.988, 12.02], [8.828, 3.955, 5.747], [6.67, 3.954, 9.097], [2.35, 8.626, 5.816], [1.227, 9.735, 6.152], [0.512, 7.609, 12.862], [7.246, 6.147, 11.43], [7.623, 1.512, 6.257], [4.682, 8.217, 10.235], [9.323, 7.994, 6.471], [3.264, 4.457, 9.27], [2.025, 3.406, 5.436], [4.542, 7.228, 8.982], [2.175, 1.933, 7.487], [2.72, 0.454, 11.594], [8.083, 0.638, 11.016], [0.494, 1.884, 9.309], [2.631, 1.637, 12.66], [5.944, 7.46, 8.163], [6.15, 8.318, 6.783], [4.13, 10.157, 11.844], [7.98, 7.56, 11.178], [10.303, 8.084, 9.536], [2.629, 0.639, 9.922], [8.635, 5.38, 7.899], [1.447, 2.0, 6.03], [7.404, 8.739, 10.196], [6.036, 2.159, 10.996], [6.922, 8.098, 13.754], [9.807, 3.12, 12.738], [0.431, 3.302, 10.075], [1.71, 0.561, 5.309], [4.183, 3.176, 9.595], [5.511, 8.104, 12.868], [3.375, 7.465, 6.267], [9.518, 6.581, 5.688], [7.255, 1.707, 11.976], [7.717, 8.217, 6.363], [4.12, 5.784, 9.668], [3.365, 7.484, 7.892], [2.111, 4.739, 6.412], [1.521, 8.253, 11.873], [8.258, 4.146, 8.874], [6.875, 0.624, 7.423], [3.033, 4.495, 7.708], [9.944, 7.774, 7.977], [6.912, 1.322, 13.463], [0.499, 3.025, 11.649], [5.924, 9.937, 6.876], [8.842, 2.826, 8.122], [9.861, 9.605, 9.908], [4.935, 7.755, 5.812], [0.576, 4.932, 6.911], [10.242, 9.147, 5.782], [1.256, 7.832, 10.238], [8.302, 10.063, 9.848], [5.713, 2.677, 9.526], [5.98, 1.523, 8.416], [9.368, 7.104, 10.451], [4.404, 8.572, 11.788], [9.535, 4.192, 9.964], [8.128, 8.329, 12.633], [1.67, 0.915, 8.639], [10.326, 1.927, 6.152], [8.086, 10.448, 8.268], [1.751, 4.294, 9.909], [3.059, 7.74, 12.201], [4.772, 4.187, 15.314], [7.61, 8.767, 17.84], [1.246, 4.41, 22.687], [1.434, 4.78, 17.363], [8.252, 5.855, 21.156], [1.542, 0.024, 14.834], [8.082, 6.06, 18.97], [2.992, 7.424, 18.472], [8.412, 3.26, 18.498], [1.423, 6.03, 18.96], [6.495, 2.02, 20.681], [0.909, 10.251, 16.699], [1.24, 1.967, 22.624], [9.679, 9.397, 16.023], [2.995, 3.263, 22.263], [1.019, 3.248, 18.578], [6.496, 3.27, 22.267], [1.139, 0.681, 18.96], [4.75, 9.661, 22.683], [2.838, 1.96, 18.55], [9.993, 7.262, 20.666], [4.738, 4.953, 17.096], [4.713, 6.01, 19.02], [1.645, 8.644, 17.628], [6.404, 7.433, 18.538], [8.071, 4.844, 17.335], [6.5, 9.99, 20.87], [8.252, 9.667, 22.681], [6.114, 2.602, 14.968], [3.0, 4.734, 20.871], [6.191, 3.506, 17.415], [6.675, 1.844, 18.45], [9.996, 9.989, 20.86], [3.312, 3.702, 17.782], [2.994, 2.013, 20.675], [8.298, 0.756, 19.061], [4.75, 0.604, 21.161], [10.0, 8.516, 22.249], [1.247, 0.601, 21.148], [9.988, 2.016, 20.669], [10.111, 1.483, 16.708], [10.052, 2.027, 13.859], [10.014, 5.268, 16.786], [8.248, 1.974, 22.633], [4.75, 5.852, 21.16], [4.458, 1.518, 14.961], [3.001, 8.515, 22.253], [6.51, 7.268, 20.674], [3.003, 7.261, 20.671], [3.002, 9.986, 20.863], [4.744, 4.413, 22.691], [2.996, 6.133, 16.829], [6.162, 3.864, 13.316], [1.249, 7.219, 22.619], [4.678, 8.457, 18.111], [2.52, 1.749, 14.737], [7.635, 5.01, 13.053], [8.259, 7.224, 22.632], [6.499, 4.74, 20.878], [6.902, 9.119, 14.957], [8.247, 0.608, 21.155], [1.249, 5.847, 21.152], [9.945, 1.976, 18.647], [4.742, 1.97, 22.637], [6.91, 0.957, 16.609], [4.755, 7.22, 22.63], [8.249, 4.418, 22.688], [9.998, 4.734, 20.867], [4.762, 1.16, 18.892], [6.505, 8.517, 22.259], [9.995, 3.264, 22.259], [1.25, 9.661, 22.674], [1.321, 3.384, 15.542], [8.181, 3.625, 15.465], [10.11, 7.048, 14.848], [9.886, 7.677, 18.477], [4.73, 10.255, 16.6], [9.666, 4.669, 13.242], [2.614, 1.045, 16.814], [9.953, 2.913, 15.502], [6.465, 6.124, 16.941], [7.143, 6.546, 14.216], [7.898, 9.817, 16.374], [4.57, 5.742, 13.738], [0.366, 5.735, 11.584], [10.166, 10.082, 13.544]]}, "structure_after_r2SCAN": {"cell_angstrom": [10.5, 10.5, 28.0], "elements": "Si O Si O O O O O O Si O O O O Si Si O Si O Si O O O O Si O Si Si O O Si O O Si Si Si O O O Si O Si O O O Si Si Si Si O O O O O O O O O O O Si Si O O Si O O Si O O O O O O O Hf Hf O O Hf O O O Hf O O Hf O Hf O O Hf O Hf O O Hf Hf O O Hf O O Hf O O O O Hf Hf Hf O O O O O Hf O Hf O O O O O O O O Hf Hf O O O Hf Hf Hf O O O O O O Hf Hf O O O Na Na Na O O Ga O O Ga Na Na Na", "tags": "00010100001101010001111001111001111101100101001000011001000111011110001111212111112121212121211111221211212122221112212222211211122122121222122211111111111111", "positions_angstrom": [[9.522, 5.212, 6.531], [1.116, 10.161, 7.742], [8.882, 2.516, 6.524], [1.47, 9.816, 11.815], [2.77, 6.05, 5.699], [8.104, 3.0, 11.889], [8.828, 3.955, 5.747], [6.67, 3.954, 9.097], [2.35, 8.626, 5.816], [1.227, 9.735, 6.152], [0.399, 7.583, 12.816], [7.21, 6.05, 11.525], [7.623, 1.512, 6.257], [4.62, 8.232, 10.215], [9.323, 7.994, 6.471], [3.255, 4.466, 9.266], [2.025, 3.406, 5.436], [4.542, 7.228, 8.982], [2.175, 1.933, 7.487], [2.682, 0.386, 11.553], [7.983, 0.586, 10.996], [0.505, 1.889, 9.305], [2.533, 1.636, 12.523], [5.944, 7.46, 8.163], [6.15, 8.318, 6.783], [4.061, 10.06, 11.894], [7.888, 7.475, 11.187], [10.229, 8.032, 9.553], [2.651, 0.591, 9.883], [8.635, 5.38, 7.899], [1.447, 2.0, 6.03], [7.344, 8.661, 10.169], [5.896, 2.098, 10.964], [6.792, 7.998, 13.703], [9.616, 3.078, 12.583], [0.437, 3.305, 10.059], [1.71, 0.561, 5.309], [4.163, 3.179, 9.551], [5.429, 7.877, 12.775], [3.375, 7.465, 6.267], [9.518, 6.581, 5.688], [7.122, 1.65, 11.906], [7.717, 8.217, 6.363], [4.131, 5.78, 9.666], [3.365, 7.484, 7.892], [2.111, 4.739, 6.412], [1.452, 8.192, 11.831], [8.258, 4.146, 8.874], [6.875, 0.624, 7.423], [3.033, 4.495, 7.708], [9.944, 7.774, 7.977], [6.728, 1.27, 13.379], [0.404, 3.021, 11.637], [5.924, 9.937, 6.876], [8.842, 2.826, 8.122], [9.794, 9.55, 9.943], [4.935, 7.755, 5.812], [0.576, 4.932, 6.911], [10.242, 9.147, 5.782], [1.183, 7.743, 10.213], [8.235, 9.99, 9.842], [5.687, 2.684, 9.499], [5.98, 1.523, 8.416], [9.267, 7.044, 10.426], [4.316, 8.475, 11.783], [9.547, 4.202, 9.936], [8.008, 8.32, 12.606], [1.67, 0.915, 8.639], [10.326, 1.927, 6.152], [8.086, 10.448, 8.268], [1.762, 4.297, 9.932], [2.968, 7.625, 12.145], [3.761, 3.687, 15.002], [7.131, 8.565, 17.611], [0.696, 4.25, 22.384], [0.888, 4.687, 17.092], [7.702, 5.695, 20.854], [1.162, 0.086, 14.606], [7.517, 5.879, 18.66], [2.505, 7.261, 18.187], [7.84, 3.154, 18.128], [0.899, 5.933, 18.678], [5.944, 1.859, 20.378], [0.529, 10.188, 16.444], [0.69, 1.806, 22.321], [9.297, 9.249, 15.881], [2.445, 3.102, 21.96], [0.458, 3.144, 18.285], [5.946, 3.109, 21.964], [0.599, 0.568, 18.628], [4.199, 9.5, 22.38], [2.314, 1.883, 18.309], [9.443, 7.102, 20.363], [4.138, 4.759, 16.682], [4.181, 5.822, 18.674], [1.265, 8.548, 17.302], [5.862, 7.235, 18.238], [7.576, 4.774, 16.987], [5.949, 9.829, 20.567], [7.702, 9.507, 22.378], [5.647, 2.364, 14.822], [2.449, 4.573, 20.568], [5.66, 3.283, 16.822], [6.143, 1.755, 18.158], [9.446, 9.828, 20.557], [2.813, 3.648, 17.662], [2.444, 1.852, 20.372], [7.744, 0.647, 18.757], [4.2, 0.443, 20.858], [9.449, 8.356, 21.946], [0.697, 0.44, 20.846], [9.438, 1.856, 20.366], [9.594, 1.337, 16.435], [9.703, 1.87, 13.606], [9.504, 5.288, 16.557], [7.698, 1.814, 22.33], [4.2, 5.691, 20.857], [4.18, 1.098, 14.728], [2.451, 8.354, 21.95], [5.96, 7.107, 20.372], [2.453, 7.1, 20.368], [2.451, 9.825, 20.56], [4.193, 4.252, 22.388], [2.463, 5.99, 16.498], [5.805, 3.885, 13.396], [0.699, 7.059, 22.316], [4.188, 8.315, 17.882], [2.311, 1.762, 14.606], [7.436, 4.865, 13.228], [7.709, 7.063, 22.329], [5.948, 4.58, 20.575], [6.55, 9.074, 14.811], [7.697, 0.447, 20.852], [0.698, 5.686, 20.85], [9.394, 1.876, 18.356], [4.192, 1.809, 22.334], [6.502, 0.828, 16.381], [4.204, 7.06, 22.327], [7.698, 4.257, 22.385], [9.448, 4.573, 20.564], [4.243, 1.07, 18.607], [5.954, 8.357, 21.956], [9.445, 3.103, 21.956], [0.7, 9.5, 22.371], [0.854, 3.308, 15.364], [7.859, 3.601, 15.112], [9.799, 7.09, 14.767], [9.37, 7.547, 18.153], [4.321, 9.993, 16.353], [9.503, 4.578, 13.182], [2.248, 0.994, 16.576], [9.561, 2.74, 15.236], [5.872, 5.922, 16.594], [7.248, 6.536, 14.278], [7.53, 9.709, 16.247], [3.907, 5.132, 13.186], [0.159, 5.697, 11.617], [9.898, 10.002, 13.28]]}, "run_times": ["melt and quench of 2 cells with the learned potential PET-MAD, 64 runs (158 atoms): 2,685 to 6,241 s each on 4 vCPUs (AMD EPYC, Intel Xeon).", "r²SCAN relaxation, 125 runs (158 atoms): 138 to 780 s each on 16 vCPUs (AMD EPYC, Intel Xeon).", "HSE06 single point, 4 runs (158 atoms): 514 to 1,085 s each on 16 vCPUs (AMD EPYC, Intel Xeon)."]}